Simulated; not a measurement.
{"formula": "C15H10AgN5O4", "space_group": "P2_1", "property": "one free layer's structure and bands, and the energy to peel it off the crystal", "method": {"name": "r²SCAN+rVV10, with HSE06 for the gap that is marked so", "program": "dft", "known_error": "In our tests its exfoliation energies lay within the wide scatter of measurements for three crystals and 35% under the one measurement for a fourth, the gaps of 11 monolayers were on average a fifth narrower than tunnelling spectra give on a substrate (which itself narrows them), and the ionisation energies of three dichalcogenides were within 0.15 eV of the usual values on a substrate, so that with the narrow gaps their affinities came out 0.4 to 0.6 eV too large, while wide-gap BN's ionisation energy was 1.5 eV too small. Those tests were all without HSE06."}, "notes": ["X lies along the layer's a, and Y along its b.", "The layer's values leave out spin–orbit coupling.", "The shortest contact between the crystal's layers is O–H.", "The layer was relaxed with about 14 Å of vacuum between its images, keeping its symmetry, and wasn't tested for distortions or unstable vibrations. Its cell is converged to about 0.3% by its stress, with any steps made between relaxations in fixed cells.", "The space group and the ground state are the bulk crystal's, as are the sizes of the errors in the later notes, though their warnings about the method hold for the layer too.", "The remaining notes are on the crystal's structure and ground state.", "r²SCAN+rVV10 puts Cu's and Ag's filled d levels too high, so such a compound's gap is typically 0.6 to 1.1 eV too narrow, and can close."], "caution": "Some of these results are doubtful; see the notes after them.", "values": {"exfoliation_energy_meV_per_Å2": 16.9, "exfoliation_energy_meV_per_atom": 10, "layer_band_gap_eV": 2.57, "layer_gap_is_direct": false, "layer_least_direct_gap_eV": 2.79, "layer_valence_top_at": "Y", "layer_conduction_bottom_at": "S", "layer_band_gap_hse06_eV": 3.3, "layer_ionisation_energy_eV": 5.11, "layer_electron_affinity_eV": 2.54, "layer_magnetic_order": "none", "layer_thickness_between_outermost_nuclei_Å": 18.03, "layer_strain_when_freed_percent": 0.0, "layer_spacing_in_the_crystal_Å": 16.72, "shortest_contact_between_layers_Å": 2.37}, "structure": {"free_layer": {"layer_group_in_its_standard_setting": "p2_111", "cell": {"a": 3.624, "b": 11.996, "gamma": 90.0}, "columns": ["element", "x", "y", "height_Å"], "atoms": [["Ag", 0.638, 0.9949, -4.43], ["Ag", 0.362, 0.4949, 4.43], ["C", 0.7552, 0.4193, -7.973], ["C", 0.9052, 0.317, -7.625], ["C", 0.6675, 0.4975, -7.005], ["C", 0.9652, 0.2953, -6.269], ["C", 0.1255, 0.1927, -5.877], ["C", 0.7221, 0.4746, -5.641], ["C", 0.873, 0.3721, -5.27], ["C", 0.7074, 0.5628, -3.409], ["C", 0.9825, 0.1147, -1.733], ["C", 0.663, 0.7006, -1.575], ["C", 0.5539, 0.8102, -1.277], ["C", 0.2474, 0.2908, -1.013], ["C", 0.1374, 0.1819, -0.712], ["C", 0.8239, 0.6362, -0.569], ["C", 0.6005, 0.854, -0.009], ["C", 0.3995, 0.354, 0.009], ["C", 0.1761, 0.1362, 0.569], ["C", 0.8626, 0.6819, 0.712], ["C", 0.7526, 0.7908, 1.013], ["C", 0.4461, 0.3102, 1.277], ["C", 0.337, 0.2006, 1.575], ["C", 0.0175, 0.6147, 1.733], ["C", 0.2926, 0.0628, 3.409], ["C", 0.127, 0.8721, 5.27], ["C", 0.2779, 0.9746, 5.641], ["C", 0.8745, 0.6927, 5.877], ["C", 0.0348, 0.7953, 6.269], ["C", 0.3325, 0.9974, 7.005], ["C", 0.0947, 0.817, 7.625], ["C", 0.2448, 0.9193, 7.973], ["O", 0.1747, 0.7176, -6.106], ["O", 0.8613, 0.8712, -6.094], ["O", 0.1993, 0.8276, -4.373], ["O", 0.8667, 0.489, -2.788], ["O", 0.1333, 0.989, 2.788], ["O", 0.8007, 0.3276, 4.373], ["O", 0.1386, 0.3712, 6.094], ["O", 0.8253, 0.2176, 6.106], ["N", 0.2531, 0.1087, -5.545], ["N", 0.0781, 0.805, -5.543], ["N", 0.618, 0.5567, -4.744], ["N", 0.6007, 0.6632, -2.866], ["N", 0.8599, 0.0595, -2.57], ["N", 0.1401, 0.5595, 2.57], ["N", 0.3993, 0.1632, 2.866], ["N", 0.382, 0.0567, 4.744], ["N", 0.9219, 0.305, 5.543], ["N", 0.7469, 0.6087, 5.545], ["H", 0.7074, 0.439, -9.015], ["H", 0.9786, 0.2555, -8.369], ["H", 0.5552, 0.5777, -7.29], ["H", 0.4838, 0.6231, -5.167], ["H", 0.9196, 0.3532, -4.229], ["H", 0.47, 0.719, -3.48], ["H", 0.4285, 0.8605, -2.056], ["H", 0.2106, 0.3255, -2.002], ["H", 0.9192, 0.553, -0.785], ["H", 0.4862, 0.4386, -0.199], ["H", 0.5138, 0.9386, 0.199], ["H", 0.0808, 0.053, 0.785], ["H", 0.7894, 0.8255, 2.002], ["H", 0.5715, 0.3605, 2.056], ["H", 0.53, 0.219, 3.48], ["H", 0.0804, 0.8532, 4.229], ["H", 0.5162, 0.1231, 5.167], ["H", 0.4448, 0.0777, 7.29], ["H", 0.0214, 0.7555, 8.369], ["H", 0.2926, 0.939, 9.015]], "relaxed_in": "r²SCAN+rVV10"}, "bulk_crystal": {"cell": {"a": 3.624, "b": 11.996, "c": 16.718, "beta": 90.44}, "sites": [["Ag", "2a", 0.0961, 0.0052, 0.2356], ["C", "2a", 0.0532, 0.8131, 0.4241], ["C", "2a", 0.1113, 0.8579, 0.4994], ["C", "2a", 0.1315, 0.5025, 0.082], ["C", "2a", 0.1542, 0.7027, 0.4068], ["C", "2a", 0.1791, 0.5632, 0.2975], ["C", "2a", 0.1844, 0.4764, 0.1633], ["C", "2a", 0.2239, 0.4276, 0.0225], ["C", "2a", 0.2695, 0.7952, 0.5603], ["C", "2a", 0.3214, 0.6387, 0.4667], ["C", "2a", 0.3347, 0.3733, 0.1839], ["C", "2a", 0.3767, 0.3249, 0.0416], ["C", "2a", 0.3734, 0.6857, 0.5426], ["C", "2a", 0.4098, 0.696, 0.856], ["C", "2a", 0.4311, 0.2995, 0.1224], ["C", "2a", 0.4634, 0.1199, 0.3964], ["O", "2a", 0.3086, 0.8736, 0.1408], ["O", "2a", 0.345, 0.3336, 0.7562], ["O", "2a", 0.3431, 0.4898, 0.3343], ["O", "2a", 0.3743, 0.2209, 0.8582], ["N", "2a", 0.0778, 0.6641, 0.3303], ["N", "2a", 0.0785, 0.5567, 0.2183], ["N", "2a", 0.2843, 0.6109, 0.8374], ["N", "2a", 0.3332, 0.0667, 0.3459], ["N", "2a", 0.4701, 0.3089, 0.8251], ["H", "2a", 0.016, 0.5831, 0.0665], ["H", "2a", 0.0291, 0.943, 0.5115], ["H", "2a", 0.0576, 0.2199, 0.7056], ["H", "2a", 0.0577, 0.1232, 0.806], ["H", "2a", 0.0758, 0.3632, 0.6223], ["H", "2a", 0.1793, 0.4496, 0.9604], ["H", "2a", 0.3161, 0.8307, 0.619], ["H", "2a", 0.3787, 0.3516, 0.2458], ["H", "2a", 0.4114, 0.5549, 0.454], ["H", "2a", 0.4558, 0.2669, -0.0048]], "relaxed_in": "r²SCAN+rVV10", "starting_structure": "a measured one from the Crystallography Open Database"}}, "ground_state": {"method": "r²SCAN+rVV10", "program": "dft", "energy_above_hull_meV_per_atom": 354, "magnetic_order": "none"}, "notes_on_the_results": {"notes": ["Where the edges lie is less sure than the gap, since other valleys may come close.", "In HSE06, by the DFT code, at the same positions and without spin–orbit coupling, the layer's gap is 3.30 eV, indirect by 0.23 eV. The crystal's gap in HSE06 is 3.34 eV."]}, "run_times": {"this_property": ["r²SCAN+rVV10 single point, 5 runs (70 atoms): from 24 s (28 k-points) to 30 s (14 k-points, cell with vacuum) on 16 vCPUs (AMD EPYC), summing to 2.3 min.", "r²SCAN+rVV10 relaxation in a fixed cell (70 atoms, 14 k-points, cell with vacuum, 11 steps): 1.9 min on 16 vCPUs (AMD EPYC).", "r²SCAN+rVV10 single point with band energies, 3 runs (70 atoms, 14 k-points, cell with vacuum): from 64 s (bands at 16 k-points) to 95 s (bands at 40 k-points) on 16 vCPUs (AMD EPYC), summing to 3.8 min.", "HSE06 single point with band energies, 2 runs (70 atoms, bands at 3 k-points): 64 s (6 k-points, cell with vacuum) and 79 s (12 k-points) on 32 vCPUs (AMD EPYC).", "Together these used 3.4 vCPU-hours."]}}